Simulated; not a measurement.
{"formula": "Mg2Ru2As", "space_group": "P4/mbm", "property": "plasma frequency and Fermi velocity", "method": {"name": "r²SCAN", "program": "The DFT code and BoltzTraP2 26.3.1", "known_error": "In our tests on 28 metals, its plasma frequencies missed the measured ones by 13% in the median and were mostly too high, most of all in the magnets Fe and FeSn, at 1.7 and 2.6 times the measured."}, "notes": ["BoltzTraP2 interpolated the bands from 135 irreducible k-points. The sums over the Fermi surface are at 300 K, without spin–orbit coupling. The plasma frequency is Drude's, unscreened. All electrons are taken to have one mean free path λ, which isn't calculated. Correlations that make electrons heavier are left out."], "structure": {"cell": {"a": 6.197, "c": 4.313}, "sites": [["Mg", "4g", 0.1631, 0.6631, 0], ["Ru", "4h", 0.3545, 0.8545, 0.5], ["As", "2b", 0, 0, 0.5]], "relaxed_in": "r²SCAN", "starting_structure": "a calculated one from the Alexandria database"}, "values": {"plasma_frequency_eV": 3.36, "rms_fermi_velocity_1e5_m_per_s": 5.05, "resistivity_times_mean_free_path_1e-16_ohm_m2": 23.5, "lowest_plasma_frequency_eV": 2.53, "highest_plasma_frequency_eV": 4.6, "resistivity_times_mean_free_path_along_best_axis_1e-16_ohm_m2": 14.2, "resistivity_times_mean_free_path_along_worst_axis_1e-16_ohm_m2": 34.9}, "ground_state": {"method": "r²SCAN", "program": "dft", "energy_above_hull_meV_per_atom": 124, "magnetic_order": "none"}, "notes_on_the_results": {"notes": ["The plasma frequency is 2.53 eV in the ab plane and 4.60 along c, with a root mean square of 3.36. On their own k-mesh, these sums have 0.28 states per eV and atom at the Fermi level.", "The resistivity times λ is 34.9 × 10⁻¹⁶ Ω m² in the ab plane and 14.2 along c, with a harmonic mean of 23.5."]}, "run_times": {"this_property": ["r²SCAN single point with band energies (10 atoms, 300 k-points, bands at 58 k-points): 13 s on 4 vCPUs (AMD EPYC).", "r²SCAN single point with band energies, 2 runs (10 atoms, 300 k-points): 7 s (bands at 135 k-points) and 10 s (bands at 320 k-points) on 16 vCPUs (AMD EPYC).", "BoltzTraP2, band interpolation and Boltzmann transport, 2 runs (10 atoms, 6 bands): 3 s (58 irreducible k-points) and 3 s (135 irreducible k-points) on 4 vCPUs (Intel Xeon).", "Together these used 5.8 vCPU-minutes."]}}